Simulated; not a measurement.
{"formula": "Cs2CdBr2F2", "space_group": "I4/mmm", "property": "refractive index and optical absorption", "method": {"name": "r²SCAN+rVV10 by independent particles, moved to HSE06's gap, without excitons, local fields, phonons or spin–orbit coupling", "program": "dft", "known_error": "In our tests on 54 crystals with direct gaps over 1.2 eV, it missed the refractive index measured below the gap by 3% on average, while Abbe numbers were about a quarter too high, and absorption near the edge was often only half the measured."}, "notes": ["The onsets rest on HSE06's gap, which is too narrow in such halides, and leave out excitons, which lower a real edge and so take back part of that error. In our tests on five, that gap lay from 1.5 eV under the measured edge of absorption to 0.3 above it.", "The remaining notes are on the crystal's structure and ground state.", "The gap of a halide in r²SCAN+rVV10 is typically 25 to 35% too narrow, by our tests."], "caution": "Some of these results are doubtful; see the notes after them.", "structure": {"cell": {"a": 4.827, "c": 16.473}, "sites": [["Cs", "4e", 0, 0, 0.3817], ["Cd", "2a", 0, 0, 0], ["Br", "4e", 0, 0, 0.1612], ["F", "4c", 0, 0.5, 0]], "relaxed_in": "r²SCAN+rVV10", "starting_structure": "a calculated one, made by putting other elements into a structure from the Materials Project or the Crystallography Open Database and relaxing it with the learned potential PET-OMat"}, "values": {"refractive_index_at_long_wavelengths": 1.72, "electronic_permittivity": 2.96, "refractive_index_at_589_nm": 1.75, "refractive_index_at_589_nm_by_polarisation": {"across c": 1.71, "along c": 1.81}, "birefringence_at_long_wavelengths": 0.083, "birefringence_at_589_nm": 0.094, "abbe_number": 40, "onset_of_direct_absorption_at_1_per_μm_eV": 4.75, "onset_above_band_gap_eV": 0.19, "onset_of_direct_absorption_at_10_per_μm_eV": 5.75, "direct_absorption_at_589_nm_per_μm": 0, "efficiency_of_an_ideal_solar_cell_0.5_μm_thick_by_direct_absorption_percent": 0.0}, "ground_state": {"method": "r²SCAN+rVV10", "program": "dft", "energy_above_hull_meV_per_atom": 36, "magnetic_order": "none"}, "notes_on_the_results": {"notes": ["Every transition is moved up by 0.81 eV, which makes the least direct gap 4.63 eV, as in HSE06. The band gap in HSE06 is 4.56 eV, and without phonons nothing is absorbed between the two.", "The transition across r²SCAN+rVV10's least direct gap, at Γ, is allowed: its Kane energy 2|p|²/m is 1.16 eV, as a mean over polarisations (1.7 across c and 0.00 along c). That is summed over the 2 transitions within about 0.03 eV of the lowest.", "Some polarisation reaches 1 per μm at 4.68 eV, and at 5.23 eV all of them do, a spread of 0.55 eV. By axis, it is first reached at 4.68 eV across c and 5.23 eV along c.", "Up to 12 eV, the mean ε₂, smoothed by 0.1 eV, has peaks of 1.5 at 7.1 eV, 3.3 at 8.5 eV and 3.7 at 10.4 eV.", "Spin–orbit coupling, which is left out, narrows the least direct gap by 0.20 eV, and may move the onsets by as much."]}, "run_times": {"this_property": ["HSE06 single point with band energies (7 atoms, 32 k-points, bands at 3 k-points): 17 s on 16 vCPUs (Intel Xeon).", "r²SCAN+rVV10 single point with independent-particle optics (7 atoms, 100 k-points, 50-point k-mesh for the optics, 68 bands, k·p interpolation between the k-points): 38 s on 4 vCPUs (Intel Xeon).", "r²SCAN+rVV10 single point with independent-particle optics (7 atoms, 100 k-points, 1 k-point for the optics, 18 empty bands): 22 s on 4 vCPUs (Intel Xeon).", "Together these used 8.5 vCPU-minutes."]}}